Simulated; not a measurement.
{"material": "amorphous Y₀.₈Sr₀.₂O₁.₀₂N₀.₂₅ on GaN", "family": "amorphous insulators on GaN and silicon carbide", "design": {"channel": "GaN", "host": "Y", "guest": "Sr", "share": 0.2, "nitrogen": 0.2}, "what": "one periodic stack of amorphous Y₀.₈Sr₀.₂O₁.₀₂N₀.₂₅ and GaN(0001), with two interfaces", "formula": "Ga120Sr9Y37H18N133O54", "method": "Quenched from the melt with the learned potential PET-MAD, and partly relaxed in r²SCAN with the channel's inner planes held. The barriers use this stack's line-up, HSE06 edges for the channel, and dielectric-dependent PBE0 edges for the vibrating glass. The channel is two mirrored halves, whose backs are capped with hydrogen and face each other across a gap.", "check_against_measurements": {"summary": "Barriers for holes were compared with 18 photoemission values from three groups, mostly of simple oxides on GaN. A change of insulator within one group's values was 0.63 eV off, against 1.03 eV for predicting no change, but among the metal oxides alone it was hardly better than predicting no change. Barriers for electrons failed the same check (1.6 eV off, no better than no change), and oxynitrides, the interface's own dipole and the other properties are unchecked.", "properties": {"barrier for holes": {"bar": "missed, with an error in a change of 0.63 eV, where 0.5 was allowed and predicting no change gives 1.03", "least_change_taken_as_resolved": "0.65 eV"}}, "failed": {"barrier for electrons": "an error in a change of 1.63 eV, against a bar of 0.50 and 1.60 for predicting no change"}}, "known_limit": "Against 12 measured cases on GaN and SiC, ten of this method's conduction edges were within about 0.8 eV, as often high as low. MgO's was about 3 eV too low, and that of an oxide of Al and Ti 1.5 eV too high. So a change in the barrier for electrons between insulators was no better than predicting none.", "caveats": ["By our own rule, a cell is partly crystallised if its cations' strongest Bragg peak is over half a perfect crystal's. Glassy ones have 0.15 to 0.4 of it, and some lie between.", "The hybrid's gaps of these glasses can miss those of real films by about 2 eV either way. Silica's is 9.9 eV against a measured 8.9 (Afanas'ev and Stesmans, 2000), and MgO's barriers on GaN are 2.3 eV for holes and 0.1 for electrons, against a measured 1.2 and 2.8 (Supardan and colleagues, 2019)."], "quench_ps": 13.8, "partly_crystallised": false, "strongest_bragg_peak_of_the_cations": 0.453, "barriers_ev": {"electrons": 1.05, "holes": -0.609}, "r2scan_gap_at_one_k_point_ev": 1.076, "largest_force_left_ev_angstrom": 0.567, "structure_from_learned_potential": {"lattice_angstrom": [[9.567, 5.524, 0.0], [-9.567, 5.524, 0.0], [0.0, 0.0, 48.411]], "sites_fractional": [["Ga", 0.0011, 0.5034, 0.5682], ["Ga", 0.1638, 0.8279, 0.5806], ["Ga", 0.9996, 0.9986, 0.5805], ["Ga", 0.1754, 0.3331, 0.5795], ["Ga", 0.3325, 0.6598, 0.579], ["Ga", 0.3349, 0.1677, 0.5728], ["Ga", 0.5097, 0.5133, 0.5812], ["Ga", 0.6672, 0.8485, 0.5797], ["Ga", 0.4937, 0.0005, 0.5823], ["Ga", 0.674, 0.3301, 0.5817], ["Ga", 0.8327, 0.675, 0.5819], ["Ga", 0.8459, 0.1735, 0.5799], ["N", 0.1708, 0.6686, 0.5647], ["N", 0.3281, 0.9971, 0.5658], ["N", 0.166, 0.1637, 0.5653], ["N", 0.3396, 0.4982, 0.5658], ["N", 0.4933, 0.8343, 0.5666], ["N", 0.5067, 0.3381, 0.5688], ["N", 0.6711, 0.6786, 0.5667], ["N", 0.8396, 0.0065, 0.5658], ["N", 0.6701, 0.1642, 0.5675], ["N", 0.8317, 0.5042, 0.5668], ["N", 0.0007, 0.8325, 0.5669], ["N", 0.0105, 0.3391, 0.5652], ["Ga", 0.1707, 0.6703, 0.5243], ["Ga", 0.3331, 0.9978, 0.5253], ["Ga", 0.1648, 0.1655, 0.5249], ["Ga", 0.3345, 0.4999, 0.5258], ["Ga", 0.4996, 0.8339, 0.5264], ["Ga", 0.5025, 0.336, 0.526], ["Ga", 0.6674, 0.669, 0.5264], ["Ga", 0.8339, 0.0, 0.5259], ["Ga", 0.6667, 0.1654, 0.5268], ["Ga", 0.8297, 0.5011, 0.5252], ["Ga", 0.0, 0.8333, 0.5265], ["Ga", 0.0008, 0.3304, 0.5245], ["N", 0.0, 0.5, 0.5127], ["N", 0.1667, 0.8333, 0.5127], ["N", 0.0, 0.0, 0.5127], ["N", 0.1667, 0.3333, 0.5127], ["N", 0.3333, 0.6667, 0.5127], ["N", 0.3333, 0.1667, 0.5127], ["N", 0.5, 0.5, 0.5127], ["N", 0.6667, 0.8333, 0.5127], ["N", 0.5, 0.0, 0.5127], ["N", 0.6667, 0.3333, 0.5127], ["N", 0.8333, 0.6667, 0.5127], ["N", 0.8333, 0.1667, 0.5127], ["Ga", 0.0, 0.5, 0.4723], ["Ga", 0.1667, 0.8333, 0.4723], ["Ga", 0.0, 0.0, 0.4723], ["Ga", 0.1667, 0.3333, 0.4723], ["Ga", 0.3333, 0.6667, 0.4723], ["Ga", 0.3333, 0.1667, 0.4723], ["Ga", 0.5, 0.5, 0.4723], ["Ga", 0.6667, 0.8333, 0.4723], ["Ga", 0.5, 0.0, 0.4723], ["Ga", 0.6667, 0.3333, 0.4723], ["Ga", 0.8333, 0.6667, 0.4723], ["Ga", 0.8333, 0.1667, 0.4723], ["N", 0.1667, 0.6667, 0.459], ["N", 0.3333, 1.0, 0.459], ["N", 0.1667, 0.1667, 0.459], ["N", 0.3333, 0.5, 0.459], ["N", 0.5, 0.8333, 0.459], ["N", 0.5, 0.3333, 0.459], ["N", 0.6667, 0.6667, 0.459], ["N", 0.8333, 1.0, 0.459], ["N", 0.6667, 0.1667, 0.459], ["N", 0.8333, 0.5, 0.459], ["N", 0.0, 0.8333, 0.459], ["N", 1.0, 0.3333, 0.459], ["Ga", 0.1667, 0.6667, 0.4186], ["Ga", 0.3333, 1.0, 0.4186], ["Ga", 0.1667, 0.1667, 0.4186], ["Ga", 0.3333, 0.5, 0.4186], ["Ga", 0.5, 0.8333, 0.4186], ["Ga", 0.5, 0.3333, 0.4186], ["Ga", 0.6667, 0.6667, 0.4186], ["Ga", 0.8333, 1.0, 0.4186], ["Ga", 0.6667, 0.1667, 0.4186], ["Ga", 0.8333, 0.5, 0.4186], ["Ga", 0.0, 0.8333, 0.4186], ["Ga", 1.0, 0.3333, 0.4186], ["N", 0.0, 0.5, 0.4054], ["N", 0.1667, 0.8333, 0.4054], ["N", 0.0, 0.0, 0.4054], ["N", 0.1667, 0.3333, 0.4054], ["N", 0.3333, 0.6667, 0.4054], ["N", 0.3333, 0.1667, 0.4054], ["N", 0.5, 0.5, 0.4054], ["N", 0.6667, 0.8333, 0.4054], ["N", 0.5, 0.0, 0.4054], ["N", 0.6667, 0.3333, 0.4054], ["N", 0.8333, 0.6667, 0.4054], ["N", 0.8333, 0.1667, 0.4054], ["Ga", 0.0, 0.5, 0.365], ["Ga", 0.1667, 0.8333, 0.365], ["Ga", 0.0, 0.0, 0.365], ["Ga", 0.1667, 0.3333, 0.365], ["Ga", 0.3333, 0.6667, 0.365], ["Ga", 0.3333, 0.1667, 0.365], ["Ga", 0.5, 0.5, 0.365], ["Ga", 0.6667, 0.8333, 0.365], ["Ga", 0.5, 0.0, 0.365], ["Ga", 0.6667, 0.3333, 0.365], ["Ga", 0.8333, 0.6667, 0.365], ["Ga", 0.8333, 0.1667, 0.365], ["N", 0.1667, 0.6667, 0.3518], ["N", 0.3333, 1.0, 0.3518], ["N", 0.1667, 0.1667, 0.3518], ["N", 0.3333, 0.5, 0.3518], ["N", 0.5, 0.8333, 0.3518], ["N", 0.5, 0.3333, 0.3518], ["N", 0.6667, 0.6667, 0.3518], ["N", 0.8333, 1.0, 0.3518], ["N", 0.6667, 0.1667, 0.3518], ["N", 0.8333, 0.5, 0.3518], ["N", 0.0, 0.8333, 0.3518], ["N", 1.0, 0.3333, 0.3518], ["H", 0.3333, 1.0, 0.3307], ["H", 0.1667, 0.1667, 0.3307], ["H", 0.3333, 0.5, 0.3307], ["H", 0.5, 0.8333, 0.3307], ["H", 0.6667, 0.6667, 0.3307], ["H", 0.6667, 0.1667, 0.3307], ["H", 0.8333, 0.5, 0.3307], ["H", 0.0, 0.8333, 0.3307], ["H", 1.0, 0.3333, 0.3307], ["Ga", 0.0109, 0.5013, 0.0002], ["Ga", 0.1673, 0.8332, 0.9982], ["Ga", 0.0094, 0.0094, 0.0023], ["Ga", 0.1823, 0.3431, 0.9994], ["Ga", 0.3459, 0.6764, 0.9971], ["Ga", 0.3335, 0.166, 0.9985], ["Ga", 0.5021, 0.5033, 0.9987], ["Ga", 0.6598, 0.8326, 0.01], ["Ga", 0.503, 0.0089, 0.9992], ["Ga", 0.677, 0.3415, 0.9969], ["Ga", 0.8363, 0.6822, 0.0011], ["Ga", 0.8293, 0.1614, 0.0005], ["N", 0.1747, 0.6707, 0.0122], ["N", 0.3326, 0.0005, 0.0124], ["N", 0.1749, 0.175, 0.0138], ["N", 0.3414, 0.5095, 0.0135], ["N", 0.5009, 0.8446, 0.0152], ["N", 0.5041, 0.3349, 0.0113], ["N", 0.665, 0.6669, 0.0145], ["N", 0.8339, 0.9981, 0.0141], ["N", 0.6708, 0.1736, 0.013], ["N", 0.8427, 0.5117, 0.0116], ["N", 0.0069, 0.8408, 0.0138], ["N", 0.0029, 0.3286, 0.0119], ["Ga", 0.1683, 0.6678, 0.0528], ["Ga", 0.3327, 0.0002, 0.053], ["Ga", 0.1692, 0.169, 0.0539], ["Ga", 0.3346, 0.5018, 0.0534], ["Ga", 0.4965, 0.8344, 0.0551], ["Ga", 0.5005, 0.333, 0.0524], ["Ga", 0.666, 0.6636, 0.0551], ["Ga", 0.8354, 0.0019, 0.0552], ["Ga", 0.6666, 0.1677, 0.0533], ["Ga", 0.8343, 0.5006, 0.0528], ["Ga", 0.0018, 0.8338, 0.054], ["Ga", 0.0012, 0.333, 0.0532], ["N", 0.0, 0.5, 0.0669], ["N", 0.1667, 0.8333, 0.0669], ["N", 0.0, 0.0, 0.0669], ["N", 0.1667, 0.3333, 0.0669], ["N", 0.3333, 0.6667, 0.0669], ["N", 0.3333, 0.1667, 0.0669], ["N", 0.5, 0.5, 0.0669], ["N", 0.6667, 0.8333, 0.0669], ["N", 0.5, 0.0, 0.0669], ["N", 0.6667, 0.3333, 0.0669], ["N", 0.8333, 0.6667, 0.0669], ["N", 0.8333, 0.1667, 0.0669], ["Ga", 0.0, 0.5, 0.1073], ["Ga", 0.1667, 0.8333, 0.1073], ["Ga", 0.0, 0.0, 0.1073], ["Ga", 0.1667, 0.3333, 0.1073], ["Ga", 0.3333, 0.6667, 0.1073], ["Ga", 0.3333, 0.1667, 0.1073], ["Ga", 0.5, 0.5, 0.1073], ["Ga", 0.6667, 0.8333, 0.1073], ["Ga", 0.5, 0.0, 0.1073], ["Ga", 0.6667, 0.3333, 0.1073], ["Ga", 0.8333, 0.6667, 0.1073], ["Ga", 0.8333, 0.1667, 0.1073], ["N", 0.1667, 0.6667, 0.1205], ["N", 0.3333, 1.0, 0.1205], ["N", 0.1667, 0.1667, 0.1205], ["N", 0.3333, 0.5, 0.1205], ["N", 0.5, 0.8333, 0.1205], ["N", 0.5, 0.3333, 0.1205], ["N", 0.6667, 0.6667, 0.1205], ["N", 0.8333, 1.0, 0.1205], ["N", 0.6667, 0.1667, 0.1205], ["N", 0.8333, 0.5, 0.1205], ["N", 0.0, 0.8333, 0.1205], ["N", 1.0, 0.3333, 0.1205], ["Ga", 0.1667, 0.6667, 0.1609], ["Ga", 0.3333, 1.0, 0.1609], ["Ga", 0.1667, 0.1667, 0.1609], ["Ga", 0.3333, 0.5, 0.1609], ["Ga", 0.5, 0.8333, 0.1609], ["Ga", 0.5, 0.3333, 0.1609], ["Ga", 0.6667, 0.6667, 0.1609], ["Ga", 0.8333, 1.0, 0.1609], ["Ga", 0.6667, 0.1667, 0.1609], ["Ga", 0.8333, 0.5, 0.1609], ["Ga", 0.0, 0.8333, 0.1609], ["Ga", 1.0, 0.3333, 0.1609], ["N", 0.0, 0.5, 0.1742], ["N", 0.1667, 0.8333, 0.1742], ["N", 0.0, 0.0, 0.1742], ["N", 0.1667, 0.3333, 0.1742], ["N", 0.3333, 0.6667, 0.1742], ["N", 0.3333, 0.1667, 0.1742], ["N", 0.5, 0.5, 0.1742], ["N", 0.6667, 0.8333, 0.1742], ["N", 0.5, 0.0, 0.1742], ["N", 0.6667, 0.3333, 0.1742], ["N", 0.8333, 0.6667, 0.1742], ["N", 0.8333, 0.1667, 0.1742], ["Ga", 0.0, 0.5, 0.2146], ["Ga", 0.1667, 0.8333, 0.2146], ["Ga", 0.0, 0.0, 0.2146], ["Ga", 0.1667, 0.3333, 0.2146], ["Ga", 0.3333, 0.6667, 0.2146], ["Ga", 0.3333, 0.1667, 0.2146], ["Ga", 0.5, 0.5, 0.2146], ["Ga", 0.6667, 0.8333, 0.2146], ["Ga", 0.5, 0.0, 0.2146], ["Ga", 0.6667, 0.3333, 0.2146], ["Ga", 0.8333, 0.6667, 0.2146], ["Ga", 0.8333, 0.1667, 0.2146], ["N", 0.1667, 0.6667, 0.2278], ["N", 0.3333, 1.0, 0.2278], ["N", 0.1667, 0.1667, 0.2278], ["N", 0.3333, 0.5, 0.2278], ["N", 0.5, 0.8333, 0.2278], ["N", 0.5, 0.3333, 0.2278], ["N", 0.6667, 0.6667, 0.2278], ["N", 0.8333, 1.0, 0.2278], ["N", 0.6667, 0.1667, 0.2278], ["N", 0.8333, 0.5, 0.2278], ["N", 0.0, 0.8333, 0.2278], ["N", 1.0, 0.3333, 0.2278], ["H", 0.3333, 1.0, 0.2489], ["H", 0.1667, 0.1667, 0.2489], ["H", 0.3333, 0.5, 0.2489], ["H", 0.5, 0.8333, 0.2489], ["H", 0.6667, 0.6667, 0.2489], ["H", 0.6667, 0.1667, 0.2489], ["H", 0.8333, 0.5, 0.2489], ["H", 0.0, 0.8333, 0.2489], ["H", 1.0, 0.3333, 0.2489], ["Y", 0.5013, 0.3257, 0.9415], ["Y", 0.1314, 0.413, 0.8722], ["O", 0.4425, 0.3282, 0.6579], ["O", 0.885, 0.5726, 0.6695], ["Y", 0.8362, 0.071, 0.881], ["O", 0.2983, 0.617, 0.6162], ["O", 0.198, 0.3048, 0.6159], ["O", 0.8949, 0.2185, 0.6166], ["Y", 0.8093, 0.4013, 0.8807], ["Y", 0.6734, 0.7726, 0.6473], ["Y", 0.6742, 0.1639, 0.9337], ["O", 0.3457, 0.7885, 0.7313], ["Y", 0.1487, 0.0008, 0.71], ["Sr", 0.9199, 0.5246, 0.7616], ["Y", 0.3749, 0.1092, 0.654], ["N", 0.0197, 0.083, 0.7296], ["N", 0.6684, 0.0517, 0.7285], ["O", 0.8139, 0.123, 0.9618], ["Y", 0.5946, 0.5396, 0.7643], ["O", 0.5596, 0.6217, 0.8987], ["O", 0.5859, 0.1643, 0.6719], ["O", 0.8317, 0.7214, 0.9634], ["O", 0.7138, 0.7767, 0.7324], ["O", 0.7193, 0.5284, 0.8496], ["Y", 0.3531, 0.8083, 0.6395], ["O", 0.3163, 0.153, 0.9596], ["O", 0.1527, 0.8272, 0.9589], ["O", 0.4203, 0.2397, 0.848], ["Y", 0.798, 0.897, 0.9489], ["N", 0.8946, 0.2828, 0.9051], ["Y", 0.1355, 0.9936, 0.9354], ["O", 0.9941, 0.791, 0.8546], ["Y", 0.8159, 0.9892, 0.7081], ["Y", 0.3377, 0.4626, 0.6441], ["O", 0.004, 0.0281, 0.9646], ["O", 0.5199, 0.821, 0.6692], ["O", 0.2638, 0.8752, 0.6726], ["N", 0.356, 0.546, 0.8464], ["O", 0.7797, 0.3445, 0.7938], ["Y", 0.9264, 0.8899, 0.7666], ["O", 0.1332, 0.6674, 0.7938], ["Y", 0.4699, 0.9804, 0.7043], ["Sr", 0.5755, 0.2066, 0.7599], ["Sr", 0.6706, 0.7416, 0.8188], ["N", 0.1527, 0.4378, 0.6673], ["N", 0.9017, 0.9406, 0.9099], ["O", 0.9942, 0.9876, 0.618], ["Y", 0.4751, 0.3449, 0.7056], ["O", 0.0183, 0.5307, 0.8566], ["O", 0.2595, 0.9494, 0.9043], ["Y", 0.6848, 0.1122, 0.6378], ["Y", 0.1383, 0.3224, 0.7411], ["O", 0.1448, 0.9734, 0.7799], ["N", 0.3788, 0.1159, 0.7166], ["Y", 0.3747, 0.547, 0.9345], ["O", 0.837, 0.1175, 0.6703], ["O", 0.3748, 0.4338, 0.7299], ["O", 0.0214, 0.7749, 0.7263], ["Y", 0.5964, 0.899, 0.7651], ["Y", 0.9448, 0.6448, 0.8229], ["Sr", 0.813, 0.2963, 0.7009], ["Y", 0.8031, 0.6602, 0.7051], ["O", 0.1523, 0.0574, 0.665], ["O", 0.2814, 0.6685, 0.9031], ["N", 0.4595, 0.0183, 0.6199], ["O", 0.0176, 0.4865, 0.9618], ["O", 0.7894, 0.9574, 0.7885], ["Y", 0.0087, 0.2994, 0.9446], ["Y", 0.4727, 0.7639, 0.8749], ["O", 0.999, 0.212, 0.8526], ["O", 0.0188, 0.4271, 0.7298], ["O", 0.2715, 0.3739, 0.8999], ["O", 0.6616, 0.905, 0.6156], ["N", 0.4088, 0.7195, 0.961], ["Y", 0.8886, 0.5709, 0.9473], ["Y", 0.6731, 0.4777, 0.6443], ["O", 0.5153, 0.5071, 0.9605], ["O", 0.5795, 0.2704, 0.9039], ["O", 0.8587, 0.8492, 0.6747], ["O", 0.1429, 0.7785, 0.6176], ["Sr", 0.1316, 0.6391, 0.7019], ["N", 0.8122, 0.6697, 0.7877], ["Y", 0.4449, 0.4351, 0.8711], ["O", 0.5702, 0.9811, 0.9025], ["Sr", 0.0187, 0.4813, 0.6339], ["O", 0.6779, 0.2174, 0.8524], ["N", 0.6805, 0.4534, 0.7289], ["O", 0.8947, 0.6115, 0.9041], ["Sr", 0.4662, 0.6631, 0.711], ["O", 0.7049, 0.8597, 0.8613], ["Y", 0.2532, 0.8603, 0.7693], ["Y", 0.2777, 0.5636, 0.8029], ["Y", 0.0308, 0.1666, 0.647], ["O", 0.2113, 0.3701, 0.9614], ["Y", 0.0157, 0.8353, 0.645], ["O", 0.4907, 0.6698, 0.781], ["N", 0.6979, 0.3575, 0.958], ["O", 0.5404, 0.5545, 0.6187], ["O", 0.7111, 0.3362, 0.619], ["Sr", 0.8982, 0.2133, 0.8078], ["Y", 0.4665, 0.0856, 0.8735], ["Y", 0.3524, 0.85, 0.937], ["O", 0.6024, 0.5883, 0.6775], ["Sr", 0.2535, 0.2022, 0.8071], ["O", 0.4659, 0.9771, 0.7815], ["Y", 0.8089, 0.7416, 0.8838], ["Y", 0.1537, 0.7555, 0.8778], ["N", 0.1513, 0.3512, 0.7867], ["Y", 0.6235, 0.3397, 0.8231], ["O", 0.5046, 0.0292, 0.9613], ["O", 0.8217, 0.681, 0.6203], ["O", 0.4965, 0.3453, 0.7881], ["O", 0.3571, 0.8637, 0.8572]]}, "structure_after_r2scan": {"lattice_angstrom": [[9.567, 5.524, 0.0], [-9.567, 5.524, 0.0], [0.0, 0.0, 48.411]], "sites_fractional": [["Ga", 0.9989, 0.5014, 0.5704], ["Ga", 0.1578, 0.8181, 0.5818], ["Ga", 0.9947, 0.9883, 0.5797], ["Ga", 0.1648, 0.3267, 0.5813], ["Ga", 0.3322, 0.6555, 0.5785], ["Ga", 0.3318, 0.1611, 0.5732], ["Ga", 0.5031, 0.5045, 0.5808], ["Ga", 0.6647, 0.8421, 0.5795], ["Ga", 0.4834, 0.9887, 0.5833], ["Ga", 0.6689, 0.3228, 0.5822], ["Ga", 0.8269, 0.6669, 0.5825], ["Ga", 0.8331, 0.1623, 0.5809], ["N", 0.1696, 0.6638, 0.5646], ["N", 0.3209, 0.9892, 0.566], ["N", 0.1627, 0.1603, 0.5666], ["N", 0.3315, 0.4876, 0.5658], ["N", 0.4922, 0.8291, 0.5662], ["N", 0.5029, 0.3317, 0.5682], ["N", 0.6658, 0.6714, 0.5668], ["N", 0.8366, 0.0012, 0.5656], ["N", 0.6613, 0.1559, 0.5676], ["N", 0.8279, 0.498, 0.5671], ["N", 0.996, 0.8229, 0.5666], ["N", 0.0007, 0.3324, 0.5665], ["Ga", 0.1697, 0.6692, 0.5247], ["Ga", 0.3323, 0.9966, 0.5257], ["Ga", 0.1644, 0.1656, 0.5258], ["Ga", 0.3333, 0.4983, 0.5261], ["Ga", 0.4995, 0.8337, 0.5264], ["Ga", 0.5021, 0.3352, 0.5263], ["Ga", 0.6672, 0.6685, 0.5266], ["Ga", 0.8335, 1.0, 0.526], ["Ga", 0.6654, 0.1642, 0.5272], ["Ga", 0.8298, 0.5005, 0.5258], ["Ga", 0.9995, 0.8316, 0.5266], ["Ga", 0.0001, 0.3306, 0.5255], ["N", 0.0, 0.5, 0.5127], ["N", 0.1667, 0.8333, 0.5127], ["N", 0.0, 0.0, 0.5127], ["N", 0.1667, 0.3333, 0.5127], ["N", 0.3333, 0.6667, 0.5127], ["N", 0.3333, 0.1667, 0.5127], ["N", 0.5, 0.5, 0.5127], ["N", 0.6667, 0.8333, 0.5127], ["N", 0.5, 0.0, 0.5127], ["N", 0.6667, 0.3333, 0.5127], ["N", 0.8333, 0.6667, 0.5127], ["N", 0.8333, 0.1667, 0.5127], ["Ga", 0.0, 0.5, 0.4723], ["Ga", 0.1667, 0.8333, 0.4723], ["Ga", 0.0, 0.0, 0.4723], ["Ga", 0.1667, 0.3333, 0.4723], ["Ga", 0.3333, 0.6667, 0.4723], ["Ga", 0.3333, 0.1667, 0.4723], ["Ga", 0.5, 0.5, 0.4723], ["Ga", 0.6667, 0.8333, 0.4723], ["Ga", 0.5, 0.0, 0.4723], ["Ga", 0.6667, 0.3333, 0.4723], ["Ga", 0.8333, 0.6667, 0.4723], ["Ga", 0.8333, 0.1667, 0.4723], ["N", 0.1667, 0.6667, 0.459], ["N", 0.3333, 1.0, 0.459], ["N", 0.1667, 0.1667, 0.459], ["N", 0.3333, 0.5, 0.459], ["N", 0.5, 0.8333, 0.459], ["N", 0.5, 0.3333, 0.459], ["N", 0.6667, 0.6667, 0.459], ["N", 0.8333, 1.0, 0.459], ["N", 0.6667, 0.1667, 0.459], ["N", 0.8333, 0.5, 0.459], ["N", 0.0, 0.8333, 0.459], ["N", 1.0, 0.3333, 0.459], ["Ga", 0.1667, 0.6667, 0.4186], ["Ga", 0.3333, 1.0, 0.4186], ["Ga", 0.1667, 0.1667, 0.4186], ["Ga", 0.3333, 0.5, 0.4186], ["Ga", 0.5, 0.8333, 0.4186], ["Ga", 0.5, 0.3333, 0.4186], ["Ga", 0.6667, 0.6667, 0.4186], ["Ga", 0.8333, 1.0, 0.4186], ["Ga", 0.6667, 0.1667, 0.4186], ["Ga", 0.8333, 0.5, 0.4186], ["Ga", 0.0, 0.8333, 0.4186], ["Ga", 1.0, 0.3333, 0.4186], ["N", 0.0, 0.5, 0.4054], ["N", 0.1667, 0.8333, 0.4054], ["N", 0.0, 0.0, 0.4054], ["N", 0.1667, 0.3333, 0.4054], ["N", 0.3333, 0.6667, 0.4054], ["N", 0.3333, 0.1667, 0.4054], ["N", 0.5, 0.5, 0.4054], ["N", 0.6667, 0.8333, 0.4054], ["N", 0.5, 0.0, 0.4054], ["N", 0.6667, 0.3333, 0.4054], ["N", 0.8333, 0.6667, 0.4054], ["N", 0.8333, 0.1667, 0.4054], ["Ga", 0.0, 0.5, 0.365], ["Ga", 0.1667, 0.8333, 0.365], ["Ga", 0.0, 0.0, 0.365], ["Ga", 0.1667, 0.3333, 0.365], ["Ga", 0.3333, 0.6667, 0.365], ["Ga", 0.3333, 0.1667, 0.365], ["Ga", 0.5, 0.5, 0.365], ["Ga", 0.6667, 0.8333, 0.365], ["Ga", 0.5, 0.0, 0.365], ["Ga", 0.6667, 0.3333, 0.365], ["Ga", 0.8333, 0.6667, 0.365], ["Ga", 0.8333, 0.1667, 0.365], ["N", 0.1667, 0.6667, 0.3518], ["N", 0.3333, 1.0, 0.3518], ["N", 0.1667, 0.1667, 0.3518], ["N", 0.3333, 0.5, 0.3518], ["N", 0.5, 0.8333, 0.3518], ["N", 0.5, 0.3333, 0.3518], ["N", 0.6667, 0.6667, 0.3518], ["N", 0.8333, 1.0, 0.3518], ["N", 0.6667, 0.1667, 0.3518], ["N", 0.8333, 0.5, 0.3518], ["N", 0.0, 0.8333, 0.3518], ["N", 1.0, 0.3333, 0.3518], ["H", 0.3333, 1.0, 0.3307], ["H", 0.1667, 0.1667, 0.3307], ["H", 0.3333, 0.5, 0.3307], ["H", 0.5, 0.8333, 0.3307], ["H", 0.6667, 0.6667, 0.3307], ["H", 0.6667, 0.1667, 0.3307], ["H", 0.8333, 0.5, 0.3307], ["H", 0.0, 0.8333, 0.3307], ["H", 1.0, 0.3333, 0.3307], ["Ga", 0.009, 0.4961, 0.999], ["Ga", 0.1669, 0.8317, 0.9984], ["Ga", 0.0071, 0.0075, 0.0017], ["Ga", 0.1777, 0.3409, 0.9998], ["Ga", 0.3443, 0.6749, 0.9973], ["Ga", 0.3324, 0.1651, 0.9983], ["Ga", 0.4995, 0.5017, 0.9988], ["Ga", 0.6585, 0.8315, 0.0086], ["Ga", 0.5019, 0.007, 0.9992], ["Ga", 0.6738, 0.3393, 0.9969], ["Ga", 0.8357, 0.6793, 0.0008], ["Ga", 0.8303, 0.1624, 0.9995], ["N", 0.1712, 0.6671, 0.012], ["N", 0.3318, 0.9998, 0.0126], ["N", 0.1729, 0.1727, 0.0136], ["N", 0.3393, 0.5074, 0.0138], ["N", 0.5, 0.8433, 0.0152], ["N", 0.5021, 0.3337, 0.0117], ["N", 0.6645, 0.6664, 0.0143], ["N", 0.8328, 0.998, 0.0139], ["N", 0.6707, 0.1723, 0.0128], ["N", 0.842, 0.5093, 0.0114], ["N", 0.0057, 0.8395, 0.0137], ["N", 0.0011, 0.3272, 0.0127], ["Ga", 0.1675, 0.6669, 0.0525], ["Ga", 0.3327, 0.0, 0.0528], ["Ga", 0.169, 0.1687, 0.0536], ["Ga", 0.3343, 0.5014, 0.0533], ["Ga", 0.4969, 0.8344, 0.0548], ["Ga", 0.5001, 0.3327, 0.0523], ["Ga", 0.6659, 0.664, 0.0547], ["Ga", 0.835, 0.0018, 0.0546], ["Ga", 0.6668, 0.1676, 0.0529], ["Ga", 0.8346, 0.5005, 0.0524], ["Ga", 0.0017, 0.834, 0.0536], ["Ga", 0.0005, 0.3327, 0.0531], ["N", 0.0, 0.5, 0.0669], ["N", 0.1667, 0.8333, 0.0669], ["N", 0.0, 0.0, 0.0669], ["N", 0.1667, 0.3333, 0.0669], ["N", 0.3333, 0.6667, 0.0669], ["N", 0.3333, 0.1667, 0.0669], ["N", 0.5, 0.5, 0.0669], ["N", 0.6667, 0.8333, 0.0669], ["N", 0.5, 0.0, 0.0669], ["N", 0.6667, 0.3333, 0.0669], ["N", 0.8333, 0.6667, 0.0669], ["N", 0.8333, 0.1667, 0.0669], ["Ga", 0.0, 0.5, 0.1073], ["Ga", 0.1667, 0.8333, 0.1073], ["Ga", 0.0, 0.0, 0.1073], ["Ga", 0.1667, 0.3333, 0.1073], ["Ga", 0.3333, 0.6667, 0.1073], ["Ga", 0.3333, 0.1667, 0.1073], ["Ga", 0.5, 0.5, 0.1073], ["Ga", 0.6667, 0.8333, 0.1073], ["Ga", 0.5, 0.0, 0.1073], ["Ga", 0.6667, 0.3333, 0.1073], ["Ga", 0.8333, 0.6667, 0.1073], ["Ga", 0.8333, 0.1667, 0.1073], ["N", 0.1667, 0.6667, 0.1205], ["N", 0.3333, 1.0, 0.1205], ["N", 0.1667, 0.1667, 0.1205], ["N", 0.3333, 0.5, 0.1205], ["N", 0.5, 0.8333, 0.1205], ["N", 0.5, 0.3333, 0.1205], ["N", 0.6667, 0.6667, 0.1205], ["N", 0.8333, 1.0, 0.1205], ["N", 0.6667, 0.1667, 0.1205], ["N", 0.8333, 0.5, 0.1205], ["N", 0.0, 0.8333, 0.1205], ["N", 1.0, 0.3333, 0.1205], ["Ga", 0.1667, 0.6667, 0.1609], ["Ga", 0.3333, 1.0, 0.1609], ["Ga", 0.1667, 0.1667, 0.1609], ["Ga", 0.3333, 0.5, 0.1609], ["Ga", 0.5, 0.8333, 0.1609], ["Ga", 0.5, 0.3333, 0.1609], ["Ga", 0.6667, 0.6667, 0.1609], ["Ga", 0.8333, 1.0, 0.1609], ["Ga", 0.6667, 0.1667, 0.1609], ["Ga", 0.8333, 0.5, 0.1609], ["Ga", 0.0, 0.8333, 0.1609], ["Ga", 1.0, 0.3333, 0.1609], ["N", 0.0, 0.5, 0.1742], ["N", 0.1667, 0.8333, 0.1742], ["N", 0.0, 0.0, 0.1742], ["N", 0.1667, 0.3333, 0.1742], ["N", 0.3333, 0.6667, 0.1742], ["N", 0.3333, 0.1667, 0.1742], ["N", 0.5, 0.5, 0.1742], ["N", 0.6667, 0.8333, 0.1742], ["N", 0.5, 0.0, 0.1742], ["N", 0.6667, 0.3333, 0.1742], ["N", 0.8333, 0.6667, 0.1742], ["N", 0.8333, 0.1667, 0.1742], ["Ga", 0.0, 0.5, 0.2146], ["Ga", 0.1667, 0.8333, 0.2146], ["Ga", 0.0, 0.0, 0.2146], ["Ga", 0.1667, 0.3333, 0.2146], ["Ga", 0.3333, 0.6667, 0.2146], ["Ga", 0.3333, 0.1667, 0.2146], ["Ga", 0.5, 0.5, 0.2146], ["Ga", 0.6667, 0.8333, 0.2146], ["Ga", 0.5, 0.0, 0.2146], ["Ga", 0.6667, 0.3333, 0.2146], ["Ga", 0.8333, 0.6667, 0.2146], ["Ga", 0.8333, 0.1667, 0.2146], ["N", 0.1667, 0.6667, 0.2278], ["N", 0.3333, 1.0, 0.2278], ["N", 0.1667, 0.1667, 0.2278], ["N", 0.3333, 0.5, 0.2278], ["N", 0.5, 0.8333, 0.2278], ["N", 0.5, 0.3333, 0.2278], ["N", 0.6667, 0.6667, 0.2278], ["N", 0.8333, 1.0, 0.2278], ["N", 0.6667, 0.1667, 0.2278], ["N", 0.8333, 0.5, 0.2278], ["N", 0.0, 0.8333, 0.2278], ["N", 1.0, 0.3333, 0.2278], ["H", 0.3333, 1.0, 0.2489], ["H", 0.1667, 0.1667, 0.2489], ["H", 0.3333, 0.5, 0.2489], ["H", 0.5, 0.8333, 0.2489], ["H", 0.6667, 0.6667, 0.2489], ["H", 0.6667, 0.1667, 0.2489], ["H", 0.8333, 0.5, 0.2489], ["H", 0.0, 0.8333, 0.2489], ["H", 1.0, 0.3333, 0.2489], ["Y", 0.4991, 0.3301, 0.9404], ["Y", 0.0783, 0.3779, 0.8702], ["O", 0.4164, 0.3025, 0.6577], ["O", 0.8666, 0.5707, 0.6699], ["Y", 0.7925, 0.0412, 0.8804], ["O", 0.3037, 0.6071, 0.6147], ["O", 0.1501, 0.2939, 0.6192], ["O", 0.8617, 0.1866, 0.618], ["Y", 0.7816, 0.388, 0.8795], ["Y", 0.6506, 0.7499, 0.6468], ["Y", 0.6689, 0.161, 0.9333], ["O", 0.3128, 0.761, 0.7312], ["Y", 0.1129, 0.9777, 0.7101], ["Sr", 0.8775, 0.4886, 0.7626], ["Y", 0.3469, 0.0806, 0.6527], ["N", 0.9843, 0.0559, 0.7306], ["N", 0.631, 0.0263, 0.7291], ["O", 0.8161, 0.1236, 0.9611], ["Y", 0.5504, 0.5079, 0.7634], ["O", 0.5192, 0.5744, 0.8994], ["O", 0.5489, 0.1359, 0.6729], ["O", 0.8313, 0.7139, 0.9633], ["O", 0.6771, 0.7509, 0.7316], ["O", 0.7091, 0.5162, 0.8494], ["Y", 0.3149, 0.7604, 0.644], ["O", 0.3168, 0.1542, 0.9596], ["O", 0.1563, 0.8282, 0.9596], ["O", 0.3911, 0.2217, 0.8491], ["Y", 0.7911, 0.8873, 0.949], ["N", 0.8743, 0.2697, 0.9034], ["Y", 0.137, 0.9891, 0.9362], ["O", 0.9742, 0.7781, 0.8558], ["Y", 0.7809, 0.9679, 0.7085], ["Y", 0.3247, 0.4448, 0.6441], ["O", 0.0011, 0.0225, 0.9641], ["O", 0.5209, 0.8331, 0.6678], ["O", 0.2254, 0.8525, 0.673], ["N", 0.3142, 0.5179, 0.8473], ["O", 0.7338, 0.305, 0.7928], ["Y", 0.888, 0.8559, 0.7662], ["O", 0.0955, 0.6358, 0.793], ["Y", 0.4328, 0.9553, 0.7054], ["Sr", 0.5287, 0.1679, 0.7621], ["Sr", 0.6342, 0.7116, 0.8182], ["N", 0.2078, 0.5273, 0.6685], ["N", 0.8719, 0.9226, 0.9091], ["O", 0.9841, 0.9566, 0.6167], ["Y", 0.44, 0.3098, 0.7058], ["O", 0.9936, 0.5175, 0.8565], ["O", 0.2463, 0.9386, 0.9043], ["Y", 0.652, 0.0709, 0.641], ["Y", 0.104, 0.2937, 0.7422], ["O", 0.0978, 0.931, 0.7838], ["N", 0.3401, 0.0858, 0.7203], ["Y", 0.357, 0.5382, 0.935], ["O", 0.8276, 0.1178, 0.6723], ["O", 0.3429, 0.4042, 0.7297], ["O", 0.9826, 0.7562, 0.7283], ["Y", 0.5519, 0.86, 0.7639], ["Y", 0.9232, 0.6366, 0.8226], ["Sr", 0.7629, 0.264, 0.7047], ["Y", 0.7662, 0.6391, 0.7059], ["O", 0.1281, 0.0379, 0.665], ["O", 0.2684, 0.6639, 0.905], ["N", 0.4335, 0.9876, 0.6203], ["O", 0.0069, 0.4677, 0.961], ["O", 0.7445, 0.9194, 0.7879], ["Y", 0.0114, 0.2834, 0.9396], ["Y", 0.4373, 0.734, 0.8734], ["O", 0.9516, 0.1783, 0.8512], ["O", 0.9836, 0.3965, 0.7289], ["O", 0.2122, 0.3484, 0.9024], ["O", 0.6647, 0.894, 0.6155], ["N", 0.4044, 0.7159, 0.9613], ["Y", 0.8828, 0.559, 0.9466], ["Y", 0.6522, 0.4581, 0.6448], ["O", 0.5054, 0.5046, 0.9611], ["O", 0.5642, 0.2544, 0.9043], ["O", 0.8366, 0.8403, 0.6731], ["O", 0.1152, 0.7435, 0.6172], ["Sr", 0.0934, 0.6178, 0.7036], ["N", 0.7716, 0.6349, 0.7879], ["Y", 0.3867, 0.3986, 0.8725], ["O", 0.5571, 0.9713, 0.9026], ["Sr", 0.0027, 0.4402, 0.6361], ["O", 0.6491, 0.2031, 0.8518], ["N", 0.6478, 0.4263, 0.7274], ["O", 0.8722, 0.5951, 0.9041], ["Sr", 0.4148, 0.6272, 0.7075], ["O", 0.6678, 0.8253, 0.8618], ["Y", 0.2107, 0.8286, 0.7689], ["Y", 0.2386, 0.5329, 0.8028], ["Y", 0.9876, 0.1065, 0.6455], ["O", 0.203, 0.3648, 0.9625], ["Y", 0.993, 0.7968, 0.6469], ["O", 0.4509, 0.6344, 0.7814], ["N", 0.6889, 0.3532, 0.9582], ["O", 0.5208, 0.5294, 0.6186], ["O", 0.6938, 0.3224, 0.6196], ["Sr", 0.8544, 0.174, 0.8057], ["Y", 0.4459, 0.0711, 0.8733], ["Y", 0.3544, 0.8487, 0.9358], ["O", 0.5729, 0.5697, 0.6762], ["Sr", 0.2162, 0.1702, 0.807], ["O", 0.422, 0.9361, 0.7817], ["Y", 0.7849, 0.7201, 0.8829], ["Y", 0.1318, 0.7398, 0.8783], ["N", 0.1135, 0.3199, 0.7873], ["Y", 0.5959, 0.3279, 0.8228], ["O", 0.503, 0.024, 0.9617], ["O", 0.8011, 0.6602, 0.6204], ["O", 0.4586, 0.3179, 0.7882], ["O", 0.3335, 0.8454, 0.8576]]}, "definitions": "The barrier for holes is the channel's valence edge less the insulator's, and that for electrons is the insulator's conduction edge less the channel's. By our own rule, the glass's valence edge passes over one filled level for every 20 anions, which in oxides usually puts it 0.2 to 0.7 eV under the highest, and with nitrogen can put it further. Its conduction edge passes over up to as many empty levels that are spread over fewer than ten atoms.", "run_times": ["r²SCAN and HSE06 on the channel's crystal (4 atoms): 11 s on 16 vCPUs (Intel Xeon).", "melt, quench and vibrations of the glass with PET-MAD, 6 runs (100 atoms): 846 to 2,064 s each on 4 vCPUs (AMD EPYC, Intel Xeon).", "r²SCAN relaxation of the glass in the DFT code, 6 runs (100 atoms): 187 to 1,008 s each on 16 vCPUs (Intel Xeon).", "levels of the glass in the DFT code, once with HSE06 and twice with dielectric-dependent PBE0, 6 runs (100 atoms): 358 to 815 s each on 16 vCPUs (Intel Xeon).", "melt and quench of the insulator on the channel with PET-MAD, 10 runs (281 atoms): 1,152 to 2,495 s each on 16 vCPUs (AMD EPYC, Intel Xeon).", "r²SCAN relaxation of the stack in the DFT code, 10 runs (371 atoms): 714 to 1,581 s each on 16 vCPUs (Intel Xeon)."]}